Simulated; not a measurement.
{"formula": "ScPtB4", "space_group": "Pbam", "property": "orbital make-up of the electronic states", "method": {"name": "r²SCAN, with Löwdin's projections of the states", "program": "our DFT code", "known_error": "In our tests on 61 crystals, our DFT code and VASP agreed within 0.05 eV on a centre and 1 point on a share nine times in ten, but another choice of orbitals often changes a share by 10 to 60% of itself, and typically moves a centre by 0.1 eV, or by 0.3 for an early metal's d and 0.7 for a metal's p."}, "notes": ["Our DFT code projects the states on free atoms' orbitals, made orthogonal by Löwdin's method, and our own script averages over energy, so counts and shares are approximate.", "A shell's centre is the mean energy of the middle 80% of its filled states, over all its element's atoms, and its marks are the means around their 10% and 90% points. Its count includes its share of the bonds, so a formally empty shell has one too.", "Energies are from the Fermi level, and states are counted down to −12 eV, or −17 for Sc 3d and B 2p. A shell may have gaps between its marks, so its centre is a mean and needn't be a level. Weight in a distant band can pull a mark far out, and the centre too.", "Densities of states are of both spins, and are converged to about 5%, except beside narrow peaks and in dips. Those at the Fermi level are averaged over about 0.1 eV, so beside a steep edge they take in its tail.", "The rest of the states lies in shells that aren't named, such as most elements' outer s, or in no orbital, as between the atoms. Most metals' empty p shells aren't projected on, so their neighbours' counts and shares take in part of that weight.", "The d shell of Sc is wide enough to take in part of the neighbours' states, so its weight in the filled states and at the Fermi level can be too high.", "These states are calculated without spin–orbit coupling, which would split Pt 5d."], "values": {"filled_shells": {"Sc 3d": {"electrons_per_atom": 1.8, "centre_eV": -3.64, "lower_mark_eV": -8.9, "upper_mark_eV": -0.4}, "Pt 5d": {"electrons_per_atom": 8.5, "centre_eV": -5.35, "lower_mark_eV": -8.4, "upper_mark_eV": -2.3}, "B 2p": {"electrons_per_atom": 2.6, "centre_eV": -5.44, "lower_mark_eV": -10.5, "upper_mark_eV": -1.7}}, "states_at_the_fermi_level_per_eV_per_atom": 0.28, "mean_states_per_eV_per_atom_in_ranges_from_the_fermi_level": {"−1.5 to 0 eV": 0.22, "−0.3 to 0 eV": 0.24, "0 to 0.3 eV": 0.27, "0 to 1.5 eV": 0.27}, "shares_at_the_fermi_level_percent": {"B 2p": 36, "Sc 3d": 34, "Pt 5d": 24, "the rest": 5}, "states_at_the_fermi_level_per_eV_per_atom_of_its_element": {"Sc 3d": 0.58, "Pt 5d": 0.41, "B 2p": 0.15}}, "structure": {"cell": {"a": 5.974, "b": 11.43, "c": 3.476}, "sites": [["Sc", "4g", 0.124, 0.1404, 0], ["Pt", "4g", 0.1321, 0.3924, 0], ["B", "4h", 0.045, 0.6911, 0.5], ["B", "4h", 0.1212, 0.5464, 0.5], ["B", "4h", 0.1289, 0.9669, 0.5], ["B", "4h", 0.1878, 0.8162, 0.5]], "relaxed_in": "r²SCAN", "starting_structure": "a calculated one from the Open Quantum Materials Database"}, "ground_state": {"method": "r²SCAN", "program": "our DFT code", "energy_above_hull_meV_per_atom": 95, "magnetic_order": "none"}, "notes_on_the_results": {"notes": ["Within 1.5 eV of the Fermi level the density of states, per eV and atom and averaged over about 0.1 eV, is highest (0.38) at +1.40 eV. Within 1.5 eV of the Fermi level it is lowest (0.18) at the lower end of that range."]}, "run_times": {"this_property": ["Our DFT code, r²SCAN single point with density of states (24 atoms, 180 k-points, 1,254-point k-mesh for the density of states): 56 s on 16 vCPUs (Intel Xeon)."]}}